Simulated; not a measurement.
{"step": "Cu(cyclo[CCH2CH2CHCHCH2CH2CH])(hfac)* → Cu(hfac)* + cyclo[CCH2CH2CHCHCH2CH2CH]*", "abbreviations": {"hfac": "hexafluoroacetylacetonate, C5HO2F6"}, "face": "θ-CuAl₂(101)", "about": "Part of a network of reactions for the thermal atomic layer deposition of CuAl2 on itself. The slab was cut from the crystal at rev-vdW-DF2's lattice (a = 6.044, c = 4.870 Å), and is 6.3 Å thick, with its lowest 42% of atoms held and Al and Cu outermost. In rev-vdW-DF2 its surface energy is 20% above that of the lowest face that was tried, (001), at chemical potentials midway between those of the film's equilibria with its two neighbouring solids. In rev-vdW-DF2's tests of this slab with Cl, CO and an adatom, a finer k-mesh than the energies' moved an energy of adsorption by up to 0.03 eV (2.5%), a wider cell (where the site was the same) by 0.01 eV (1.1%), and more held layers by 0.11 eV (10.4%), where the percentages are of those energies' mean size. By rev-vdW-DF2's static energies this ending would take up more Al even at the film's Al-poor limit, so a lone fragment here binds to a face that would probably be partly covered. The film is taken to be this form of the crystal, though it may grow in another, or be amorphous.", "method": "Plane-wave PAW DFT in our DFT code. rev-vdW-DF2 made the structures and vibrations, from starts that learned potentials proposed, and r²SCAN+rVV10, optB88-vdW and RPBE are single points on those structures. optB88-vdW is close kin to rev-vdW-DF2, so their agreement shows little, and RPBE has no dispersion, so it binds large fragments too weakly. A star marks what is adsorbed. Each fragment is alone in its cell on a clean face, where a film that grows is crowded and rough. Energies are electronic, with no zero-point energy unless they say so. The slab is Al64Cu32, with its lowest 40 atoms held, in a cell of 1.88 nm² by 25 Å, with a dipole correction. Its k-mesh is 2×2 shifted for structures and 2×2 shifted for energies, which are extrapolated from a Gaussian smearing of 0.2 eV. Each energy had a search for lower electronic states. rev-vdW-DF2's also tested for a magnet, and the other methods have spin only where it found one. Wavenumbers are with the slab held still, so by the reduced mass the stretch of a bond to one of its atoms is too low, by up to about half where that atom is much the lighter. Reactants and products are each at their lowest found, and apart, from runs that aren't among those timed here. Atoms count as bonded within 1.22 times the sum of their covalent radii plus 0.1 Å, and hollows of different stacking aren't told apart.", "search": "The learned potential PET-MAD began 32 scans, and refined the lowest, which it also tried at 24 other places. Another learned potential climbed from 32 copies of the lowest tops. DFT tried 3 of the lowest paths, and a lower one may exist. Moves between sites and conformers are taken to be faster than the step. One calculator jumped between all these structures, which is the likely cause of any warning on its trajectory's energy.", "known_errors": ["Against 15 barriers of small molecules on Ru, Rh, Ir and NiAl, derived from measurements (three are those of functionals that match molecular beams, one of them RPBE), the mean absolute error was 0.41 eV (46% of the mean size) in rev-vdW-DF2, 0.50 (55%) in r²SCAN+rVV10, 0.35 (39%) in optB88-vdW and 0.16 (18%) in RPBE. On average rev-vdW-DF2 put the 7 from the gas 0.56 eV (77%) too low, the 5 splittings on the surface 0.29 eV (31%) too low and the 3 recombinations 0.28 eV (22%) too high. In rev-vdW-DF2, 29 differences between them of over 0.2 eV (0.87 on average) were 58% off, and 86% had the right sign. So rev-vdW-DF2 missed our pass mark (0.2 eV and 25%, with differences under 50% off and 85% right in sign). RPBE met it. Trends between faces are barely tested. No measured case had a halogen, a precursor or a large ligand, or was on Mo or a silicide.", "In all 26 whole reactions that were checked against tabulated enthalpies (of metal halides, carbonyls and RuO₄), all four methods put the way from the gaseous precursor to the film too far uphill, by a mean 1.6 to 1.9 eV a molecule (47% to 57% of the mean size). Their spread doesn't show this error, and how it's shared among the steps is unknown.", "A random 162 steps were searched again on PET-MAD alone, about three times as hard and from another seed. In rev-vdW-DF2 its top was over 0.1 eV lower (about 14% of a typical barrier) in 24, and that much higher in 11. Only 10 of the lower ones were converged saddles that lead to the products, and those were at most 0.5 eV lower.", "As a test of the program alone, VASP made r²SCAN+rVV10 single points on the same structures for 1099 steps of smaller fragments without spin. Its barriers differed from our DFT code's by a mean 0.004 eV (0.6% of their mean size), and by at most 0.03."], "outcome": "The top is a saddle that was converged on DFT's forces, with a negative curvature along its mode. DFT relaxations from its two sides gave the structures before and after it. Those could stop at 0.05 eV/Å, so either may be a shelf and no true minimum.", "top_above_the_reactants_eV": {"rev-vdW-DF2": 0.28, "r²SCAN+rVV10": 0.22, "optB88-vdW": 0.34, "RPBE": 0.04, "range": "0.30 eV, 136% of their mean size (0.12 eV without RPBE)"}, "reaction_energy_eV": {"rev-vdW-DF2": -0.6, "r²SCAN+rVV10": -0.73, "optB88-vdW": -0.47, "RPBE": -1.01, "range": "0.54 eV, 77% of their mean size (0.26 eV without RPBE)", "signs": "agree"}, "rates": {"about": "By transition-state theory, at kT/h over the highest in free energy of the top and the two sides, with no tunnelling, diffusion or count of equivalent paths. Where two fragments meet, a constant is per site, and is to be multiplied by both coverages. The adsorbate's atoms vibrate harmonically on a rigid slab, with imaginary modes and those under 50 cm⁻¹ raised to that, which understates the entropy of what is loosely bound.", "°C": [200, 300, 400], "forward": {"rev-vdW-DF2_zero_point_change_to_the_top_eV": -0.02, "rev-vdW-DF2_prefactor_over_the_top_at_300_°C_per_s": "5.9e+12", "log10_rate_constant_per_s": {"rev-vdW-DF2": [10.0, 10.5, 10.9], "r²SCAN+rVV10": [10.6, 11.0, 11.3], "optB88-vdW": [9.4, 10.0, 10.4], "RPBE": [12.5, 12.6, 12.6], "range": [3.1, 2.6, 2.2], "range_without_RPBE": [1.2, 1.0, 0.9]}}, "backward": {"rev-vdW-DF2_zero_point_change_to_the_top_eV": -0.02, "rev-vdW-DF2_prefactor_over_the_top_at_300_°C_per_s": "1.6e+12", "log10_rate_constant_per_s": {"rev-vdW-DF2": [3.0, 4.6, 5.8], "r²SCAN+rVV10": [2.3, 4.0, 5.2], "optB88-vdW": [3.8, 5.2, 6.3], "RPBE": [1.1, 3.1, 4.4], "range": [2.7, 2.1, 1.9], "range_without_RPBE": [1.5, 1.2, 1.1]}}}, "in_rev-vdW-DF2": {"apart": {"Cu(cyclo[CCH2CH2CHCHCH2CH2CH])(hfac)*": "Cu to 2 Al and 1 Cu; C to 1 Al and 1 Cu; O to 1 Al (×2); C to 1 Al", "Cu(hfac)*": "Cu to 5 Al and 1 Cu; O to 1 Al (×2); C to 1 Cu", "cyclo[CCH2CH2CHCHCH2CH2CH]*": "C to 1 Al and 1 Cu; C to 1 Cu"}, "along_the_path": {"before": {"eV_against_the_top_on_the_structures_mesh": -0.08, "parting_Cu1–C3_Å": 2.09, "bonded": "Cu to 2 Al and 1 Cu; C to 1 Al and 1 Cu (×2); O to 1 Al (×2)"}, "top": {"eV_against_the_top_on_the_structures_mesh": 0.0, "parting_Cu1–C3_Å": 2.32, "bonded": "Cu to 3 Al and 1 Cu; C to 1 Al and 1 Cu; O to 1 Al (×2); C to 1 Cu"}, "after": {"eV_against_the_top_on_the_structures_mesh": -0.12, "parting_Cu1–C3_Å": 3.21, "bonded": "Cu to 4 Al; C to 1 Al and 1 Cu; O to 1 Al (×2); C to 1 Cu"}}, "at_the_top": {"bonds_to_the_slab_Å": {"Cu1–Al(s)": [2.36, 2.62, 2.87], "Cu1–Cu(s)": [2.52], "C2–Al(s)": [2.04], "C2–Cu(s)": [2.22], "O21–Al(s)": [1.82], "C22–Cu(s)": [2.12], "O26–Al(s)": [1.85]}, "own_bonds_Å": {"Cu1–C3": 2.32, "C2–C3": 1.39, "C3–C5": 1.5, "C5–C8": 1.56, "C8–C11": 1.51, "C11–C13": 1.34, "C13–C15": 1.5, "C2–C18": 1.52, "C15–C18": 1.56, "Cu1–O21": 2.07, "O21–C22": 1.45, "C22–C23": 1.47, "C23–C25": 1.35, "Cu1–O26": 2.07, "C25–O26": 1.37, "C25–C27": 1.51, "C27–F28": 1.36, "C27–F29": 1.35, "C27–F30": 1.36, "C22–C31": 1.52, "C31–F32": 1.36, "C31–F33": 1.36, "C31–F34": 1.37}, "bader_charge_e": -2.66, "bader_charges_e": {"Cu1": 0.1, "C2": -0.66, "C3": -0.12, "C5": 0.04, "C8": 0.04, "C11": -0.04, "C13": -0.04, "C15": 0.05, "C18": 0.03, "O21": -1.25, "C22": 0.29, "C23": -0.02, "C25": 0.52, "O26": -1.32, "C27": 1.71, "F28": -0.62, "F29": -0.64, "F30": -0.65, "C31": 1.68, "F32": -0.65, "F33": -0.62, "F34": -0.66}, "work_function_eV": {"clean": 4.58, "with_it": 4.6}, "d_band_centre_of_the_bonded_atoms_when_clean_eV": -3.3, "largest_move_of_a_slab_atom_Å": 0.46, "wavenumbers_cm-1": "23 30 37 45 48 54 56 63 71 79 87 91 118 136 141 165 173 189 189 208 210 233 248 278 306 309 327 335 357 375 403 438 456 465 486 488 497 517 551 584 621 621 630 671 673 711 719 766 793 807 824 827 850 851 860 905 935 948 967 986 991 998 1032 1040 1060 1070 1073 1091 1139 1147 1159 1168 1170 1202 1236 1248 1276 1285 1301 1314 1328 1330 1381 1411 1418 1436 1464 1468 1602 1654 2893 2915 2915 2928 2948 2953 2958 2993 3018 3033 3053 3079", "structure_Å": "Cu1 0.00 0.00 0.92; C2 -2.01 1.96 1.52; C3 -0.71 1.92 2.01; H4 0.08 2.39 1.39; C5 -0.32 1.72 3.44; H6 0.69 1.26 3.50; H7 -1.01 1.04 3.95; C8 -0.25 3.10 4.16; H9 0.68 3.60 3.83; H10 -0.12 2.92 5.24; C11 -1.40 4.05 3.91; H12 -1.12 5.11 3.86; C13 -2.69 3.75 3.73; H14 -3.38 4.57 3.53; C15 -3.28 2.37 3.77; H16 -4.34 2.42 4.06; H17 -2.78 1.77 4.55; C18 -3.20 1.61 2.40; H19 -3.20 0.52 2.60; H20 -4.13 1.80 1.84; O21 1.91 -0.43 1.61; C22 2.28 -1.81 1.77; C23 1.26 -2.70 2.33; H24 1.66 -3.56 2.88; C25 -0.10 -2.64 2.32; O26 -0.88 -1.70 1.71; C27 -0.90 -3.57 3.19; F28 -1.24 -2.97 4.37; F29 -0.25 -4.72 3.49; F30 -2.09 -3.93 2.60; C31 3.50 -1.80 2.69; F32 4.04 -3.03 2.87; F33 3.21 -1.30 3.93; F34 4.49 -0.99 2.19; Al(s) 0.45 1.11 -1.11; Cu(s) -2.09 0.69 -0.29; Al(s) -1.76 -1.75 0.09; Al(s) 2.74 0.10 0.08; Al(s) -2.27 3.26 -0.04; Cu(s) 2.84 -2.56 -0.13"}}, "notes": ["Whatever has over nine atoms other than H is in a wider cell than the rest. Each energy is taken against its own cell's clean slab."], "doubts": ["Some of these results are doubtful; see the notes after them."], "notes_on_the_results": {"doubts": ["On a rigid slab the saddle has no imaginary mode, so its lowest one is left out of the rates."]}, "run_times": ["a search for a fragment's poses with the learned potential PET-MAD (130 atoms): 2,171 s on 16 vCPUs (AMD EPYC).", "a search for a step's saddles with the learned potential PET-MAD (130 atoms): 1,259 s on 16 vCPUs (AMD EPYC).", "rev-vdW-DF2 search for a saddle and its ends in our DFT code, with the learned potential PET-MAD choosing the steps, 2 runs (130 atoms): 673 to 5,211 s each on 16 vCPUs (Intel Xeon).", "rev-vdW-DF2 relaxation of a slab in our DFT code (96 atoms): 142 s on 16 vCPUs (Intel Xeon).", "rev-vdW-DF2 single point on a slab in our DFT code, with a search for lower electronic states, 3 runs (96 to 130 atoms): 40 to 520 s each on 16 vCPUs (Intel Xeon).", "r²SCAN+rVV10 single point on a slab in our DFT code, with a search for lower electronic states, 2 runs (96 to 130 atoms): 136 to 187 s each on 16 vCPUs (AMD EPYC, Intel Xeon).", "optB88-vdW single point on a slab in our DFT code, with a search for lower electronic states, 2 runs (96 to 130 atoms): 31 to 57 s each on 16 vCPUs (AMD EPYC).", "RPBE single point on a slab in our DFT code, with a search for lower electronic states, 2 runs (96 to 130 atoms): 27 to 136 s each on 16 vCPUs (AMD EPYC, Intel Xeon).", "searches for saddles and their ends with a learned potential, and not DFT (130 atoms): 45 s on one shared H100.", "rev-vdW-DF2 force constants of an adsorbate by finite differences in our DFT code, 6 runs (130 atoms): 1,158 to 2,977 s each on 16 vCPUs (Intel Xeon)."]}